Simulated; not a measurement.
{"step": "MoOCl4* + SiCl3* → MoOCl3* + SiCl4*", "face": "hexagonal MoSi₂(10-11)", "about": "Part of a network of reactions for the thermal atomic layer deposition of MoSi2 on itself. The slab was cut from the crystal at rev-vdW-DF2's lattice (a = 4.612, c = 6.600 Å), and is 6.8 Å thick, with its lowest 45% of atoms held and Si outermost. In rev-vdW-DF2 it had the lowest surface energy, by only 0.7%, of 24 endings of 6 low-index faces that aren't polar, each in its smallest cell, at chemical potentials midway between those of the film's equilibria with its two neighbouring solids. In rev-vdW-DF2's tests of this slab with Cl, CO and an adatom, a finer k-mesh than the energies' moved an energy of adsorption by up to 0.02 eV (1.5%), a wider cell (where the site was the same) by 0.02 eV (1.3%), and more held layers by 0.03 eV (2.0%), where the percentages are of those energies' mean size. The solid MoSi2 of a cycle's reactions is the usual form, against which this one's static energy is +0.028 eV an atom in rev-vdW-DF2. The film is taken to be this form of the crystal, though it may grow in another, or be amorphous.", "method": "Plane-wave PAW DFT in our DFT code. rev-vdW-DF2 made the structures and vibrations, from starts that learned potentials proposed, and r²SCAN+rVV10, optB88-vdW and RPBE are single points on those structures. optB88-vdW is close kin to rev-vdW-DF2, so their agreement shows little, and RPBE has no dispersion, so it binds large fragments too weakly. A star marks what is adsorbed. Each fragment is alone in its cell on a clean face, where a film that grows is crowded and rough. Energies are electronic, with no zero-point energy unless they say so. The slab is Mo30Si70, with its lowest 45 atoms held, in a cell of 1.78 nm² by 22.5 Å, with a dipole correction. Its k-mesh is 2×2 shifted for structures and 2×2 shifted for energies, which are extrapolated from a Gaussian smearing of 0.2 eV. Each energy had a search for lower electronic states. rev-vdW-DF2's also tested for a magnet, and the other methods have spin only where it found one. Wavenumbers are with the slab held still, so by the reduced mass the stretch of a bond to one of its atoms is too low, by up to about half where that atom is much the lighter. Reactants and products are each at their lowest found, and apart, from runs that aren't among those timed here. For a metal complex that any cycle doses, a whole silane, H2, O2, O3 and N2O, that is only among the forms in which it lands from the gas. Atoms count as bonded within 1.22 times the sum of their covalent radii plus 0.1 Å, and hollows of different stacking aren't told apart.", "search": "The learned potential PET-MAD began 36 scans and 80 guesses with the bonds half made, and refined the lowest, which it also tried at 24 other places. Another learned potential climbed from 32 copies of the lowest tops. DFT tried 2 of the lowest paths, and a lower one may exist. Moves between sites and conformers are taken to be faster than the step. One calculator jumped between all these structures, which is the likely cause of any warning on its trajectory's energy.", "known_errors": ["Against 15 barriers of small molecules on Ru, Rh, Ir and NiAl, derived from measurements (three are those of functionals that match molecular beams, one of them RPBE), the mean absolute error was 0.41 eV (46% of the mean size) in rev-vdW-DF2, 0.50 (55%) in r²SCAN+rVV10, 0.35 (39%) in optB88-vdW and 0.16 (18%) in RPBE. On average rev-vdW-DF2 put the 7 from the gas 0.56 eV (77%) too low, the 5 splittings on the surface 0.29 eV (31%) too low and the 3 recombinations 0.28 eV (22%) too high. In rev-vdW-DF2, 29 differences between them of over 0.2 eV (0.87 on average) were 58% off, and 86% had the right sign. So rev-vdW-DF2 missed our pass mark (0.2 eV and 25%, with differences under 50% off and 85% right in sign). RPBE met it. Trends between faces are barely tested. No measured case had a halogen, a precursor or a large ligand, or was on Mo or a silicide.", "In all 26 whole reactions that were checked against tabulated enthalpies (of metal halides, carbonyls and RuO₄), all four methods put the way from the gaseous precursor to the film too far uphill, by a mean 1.6 to 1.9 eV a molecule (47% to 57% of the mean size). Their spread doesn't show this error, and how it's shared among the steps is unknown.", "A random 162 steps were searched again on PET-MAD alone, about three times as hard and from another seed. In rev-vdW-DF2 its top was over 0.1 eV lower (about 14% of a typical barrier) in 24, and that much higher in 11. Only 10 of the lower ones were converged saddles that lead to the products, and those were at most 0.5 eV lower.", "As a test of the program alone, VASP made r²SCAN+rVV10 single points on the same structures for 1099 steps of smaller fragments without spin. Its barriers differed from our DFT code's by a mean 0.004 eV (0.6% of their mean size), and by at most 0.03."], "outcome": "The top is a saddle that was converged on DFT's forces, with a negative curvature along its mode. DFT relaxations from its two sides gave the structures before and after it. Those could stop at 0.05 eV/Å, so either may be a shelf and no true minimum.", "top_above_the_reactants_eV": {"rev-vdW-DF2": 0.87, "r²SCAN+rVV10": 1.07, "optB88-vdW": 0.91, "RPBE": 0.97, "range": "0.20 eV, 21% of their mean size (0.20 eV without RPBE)"}, "reaction_energy_eV": {"rev-vdW-DF2": -0.03, "r²SCAN+rVV10": 0.18, "optB88-vdW": -0.09, "RPBE": -0.45, "range": "0.63 eV, 336% of their mean size (0.27 eV without RPBE)", "signs": "differ"}, "rates": {"about": "By transition-state theory, at kT/h over the highest in free energy of the top and the two sides, with no tunnelling, diffusion or count of equivalent paths. Where two fragments meet, a constant is per site, and is to be multiplied by both coverages. The adsorbate's atoms vibrate harmonically on a rigid slab, with imaginary modes and those under 50 cm⁻¹ raised to that, which understates the entropy of what is loosely bound.", "°C": [200, 300, 400], "forward": {"rev-vdW-DF2_zero_point_change_to_the_top_eV": -0.03, "rev-vdW-DF2_prefactor_over_the_top_at_300_°C_per_s": "1.4e+13", "log10_rate_constant_per_s": {"rev-vdW-DF2": [4.2, 5.8, 6.9], "r²SCAN+rVV10": [2.0, 4.0, 5.4], "optB88-vdW": [3.8, 5.5, 6.7], "RPBE": [3.1, 4.9, 6.2], "range": [2.2, 1.8, 1.5], "range_without_RPBE": [2.2, 1.8, 1.5]}}, "backward": {"rev-vdW-DF2_zero_point_change_to_the_top_eV": -0.04, "rev-vdW-DF2_prefactor_over_the_top_at_300_°C_per_s": "1.5e+12", "log10_rate_constant_per_s": {"rev-vdW-DF2": [2.9, 4.6, 5.7], "r²SCAN+rVV10": [3.1, 4.7, 5.9], "optB88-vdW": [2.0, 3.8, 5.1], "RPBE": [-2.6, 0.1, 1.9], "range": [5.7, 4.6, 4.0], "range_without_RPBE": [1.1, 0.9, 0.8]}}}, "in_rev-vdW-DF2": {"apart": {"MoOCl4*": "Mo to 2 Mo and 2 Si; Cl to 1 Si (×3); O to 1 Mo and 1 Si", "SiCl3*": "Si to 1 Si", "MoOCl3*": "Mo to 2 Mo and 3 Si; Cl to 1 Si (×2); O to 1 Mo and 1 Si", "SiCl4*": "no bond to the slab"}, "along_the_path": {"before": {"eV_against_the_top_on_the_structures_mesh": -0.67, "parting_Mo1–Cl4_Å": 2.56, "forming_Cl4–Si8_Å": 3.52, "bonded": "Mo to 2 Mo and 2 Si; Cl to 1 Si (×3); O to 1 Mo and 1 Si; Si to 1 Si"}, "top": {"eV_against_the_top_on_the_structures_mesh": 0.0, "parting_Mo1–Cl4_Å": 3.32, "forming_Cl4–Si8_Å": 2.4, "bonded": "Mo to 2 Mo and 2 Si; Cl to 1 Si (×4); O to 1 Mo and 1 Si; Si to 1 Si"}, "after": {"eV_against_the_top_on_the_structures_mesh": -1.06, "parting_Mo1–Cl4_Å": 4.32, "forming_Cl4–Si8_Å": 2.08, "bonded": "Mo to 2 Mo and 2 Si; Cl to 1 Si (×3); O to 1 Mo and 1 Si; Si to 1 Si"}}, "at_the_top": {"bonds_to_the_slab_Å": {"Mo1–Si(s)": [2.44, 2.81], "Mo1–Mo(s)": [2.83, 3.12], "Cl2–Si(s)": [2.44], "Cl4–Si(s)": [2.31], "Cl5–Si(s)": [2.22], "O6–Si(s)": [1.73], "O6–Mo(s)": [2.12], "Cl7–Si(s)": [2.26], "Si8–Si(s)": [2.36]}, "own_bonds_Å": {"Mo1–Cl2": 2.47, "Mo1–Cl3": 2.36, "Mo1–Cl5": 2.56, "Mo1–O6": 2.01, "Cl4–Si8": 2.4, "Cl7–Si8": 2.71, "Si8–Cl9": 2.06, "Si8–Cl10": 2.06}, "bader_charge_e": -2.83, "bader_charges_e": {"Mo1": 1.21, "Cl2": -0.54, "Cl3": -0.49, "Cl4": -0.66, "Cl5": -0.65, "O6": -1.32, "Cl7": -0.67, "Si8": 1.71, "Cl9": -0.71, "Cl10": -0.71}, "work_function_eV": {"clean": 5.08, "with_it": 5.45}, "d_band_centre_of_the_bonded_atoms_when_clean_eV": -0.18, "moment_of_the_cell_μB": 0.16, "largest_move_of_a_slab_atom_Å": 0.45, "wavenumbers_cm-1": "108i 31 46 50 55 74 81 87 106 110 116 123 137 140 152 160 177 187 203 209 243 260 271 283 309 332 414 521 554 590", "structure_Å": "Mo1 0.00 0.00 1.05; Cl2 -1.81 1.44 1.91; Cl3 -0.04 -0.60 3.34; Cl4 1.73 2.64 2.10; Cl5 2.36 -0.86 1.54; O6 -0.24 -1.92 0.51; Cl7 4.73 6.71 1.73; Si8 3.10 4.60 2.22; Cl9 4.66 3.67 3.19; Cl10 1.98 5.68 3.57; Mo(s) 1.33 0.55 -1.71; Mo(s) -1.36 -1.17 -1.13; Si(s) -1.31 1.37 -0.48; Si(s) 0.98 2.39 -0.07; Si(s) 2.86 -1.35 -0.57; Si(s) 0.52 -3.42 0.10; Si(s) 5.15 6.34 -0.46; Si(s) 2.83 4.91 -0.10"}}, "notes": ["SiCl4* is taken as it lands from the gas, with no full bond from its Si to the slab. A form with one may be much lower, and may be the one in which it lands on another face.", "Whatever has over nine atoms other than H is in a wider cell than the rest. Each energy is taken against its own cell's clean slab.", "Past the top further bonds part, to give MoOCl3* + SiCl3* + Cl*, so the path doesn't end at the equation's products, and any backward rate follows only from detailed balance."], "run_times": ["a search for a fragment's poses with the learned potential PET-MAD (106 atoms): 1,398 s on 16 vCPUs (AMD EPYC).", "a search for a step's saddles with the learned potential PET-MAD (110 atoms): 5,238 s on 16 vCPUs (AMD EPYC).", "rev-vdW-DF2 search for a saddle and its ends in our DFT code, with the learned potential PET-MAD choosing the steps, 2 runs (110 atoms): 1,373 to 2,076 s each on 16 vCPUs (AMD EPYC).", "rev-vdW-DF2 relaxation of a slab in our DFT code (100 atoms): 159 s on 16 vCPUs (Intel Xeon).", "rev-vdW-DF2 single point on a slab in our DFT code, with a search for lower electronic states, 3 runs (100 to 110 atoms): 55 to 334 s each on 16 vCPUs (Intel Xeon).", "r²SCAN+rVV10 single point on a slab in our DFT code, with a search for lower electronic states, 2 runs (100 to 110 atoms): 95 to 296 s each on 16 vCPUs (AMD EPYC, Intel Xeon).", "optB88-vdW single point on a slab in our DFT code, with a search for lower electronic states, 2 runs (100 to 110 atoms): 27 to 319 s each on 16 vCPUs (AMD EPYC, Intel Xeon).", "RPBE single point on a slab in our DFT code, with a search for lower electronic states, 2 runs (100 to 110 atoms): 20 to 218 s each on 16 vCPUs (AMD EPYC).", "searches for saddles and their ends with a learned potential, and not DFT (110 atoms): 12 s on one shared H100.", "rev-vdW-DF2 force constants of an adsorbate by finite differences in our DFT code, 2 runs (110 atoms): 1,419 to 1,938 s each on 16 vCPUs (AMD EPYC)."]}